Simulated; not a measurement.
{"formula": "Tl2Zn3RhF12", "space_group": "C2/m", "property": "effective masses", "method": {"name": "r²SCAN without spin–orbit coupling or phonons, as the bare bands' conductivity masses, averaged over each edge's carriers at 300 K", "program": "The DFT code and BoltzTraP2 26.3.1"}, "notes": ["A carrier's mass is the harmonic mean over directions.", "The distance to the next band is the least at one k-point, among the states within 0.1 eV of the edge.", "A density-of-states mass is that of one band with both spins which would hold as many carriers.", "Spin–orbit coupling on its heavy atoms can change the masses markedly.", "The moments are held in their order, which a real crystal may have lost at 300 K. Another order, even of nearly the same energy, can halve or double a heavy mass.", "Values are capped at 50 mₑ. A heavier mass is only rough, and the interpolation's noise can make it far too light.", "Coordinates of k are in the reciprocal axes of the conventional cell.", "The remaining notes are on the crystal's structure and ground state.", "The magnetic orders were compared without spin–orbit coupling, which is strong on Rh, and can change which is lowest.", "r²SCAN can choose the wrong magnetic order, or give one to a crystal that really has none."], "caution": "Some of these results are doubtful; see the notes after them.", "structure": {"cell": {"a": 12.601, "b": 7.316, "c": 7.549, "beta": 124.15}, "sites": [["Tl", "4i", 0.3636, 0, 0.7158], ["Zn", "2a", 0, 0, 0], ["Zn", "4e", 0.25, 0.25, 0], ["Rh", "2c", 0, 0, 0.5], ["F", "4i", 0.07, 0, 0.3262], ["F", "4i", 0.3194, 0, 0.0459], ["F", "8j", 0.1228, 0.1849, 0.6673], ["F", "8j", 0.1262, 0.196, 0.0727]], "relaxed_in": "r²SCAN", "starting_structure": "a calculated one from the Alexandria database"}, "values": {"electron_mass_mₑ": 16, "electron_masses_by_direction_mₑ": {"at 21° from the normal to the ab plane": 9.7, "along b": 18, "along [10−1]": 47}, "electron_density_of_states_mass_mₑ": 5.3, "effective_density_of_conduction_states_at_300_K_per_cm3": 3.1e+20, "conduction_bottom_at": "zone-boundary point k = (0, 0, 0.5)", "distance_to_the_next_conduction_band_of_its_spin_eV": 2.37, "distance_to_the_conduction_bottom_of_the_other_spin_eV": 2.28, "hole_mass_mₑ": 1.5, "hole_masses_by_direction_mₑ": {"along b": 0.95, "along a": 1.1, "normal to the ab plane": "over 50"}, "hole_density_of_states_mass_mₑ": 3.3, "effective_density_of_valence_states_at_300_K_per_cm3": 1.5e+20, "valence_top_at": "Γ", "distance_to_the_next_valence_band_of_its_spin_eV": 0.26, "distance_to_the_valence_top_of_the_other_spin_eV": 0.01}, "ground_state": {"method": "r²SCAN", "program": "dft", "energy_above_hull_meV_per_atom": 51, "magnetic_order": "ferromagnetic", "kind_of_order_is_decided_in_this_method": false}, "notes_on_the_results": {"notes": ["The valence band comes within 0.02 eV of its top at the zone-boundary point k = (0, 0, 0.5) too.", "Holes, whose edge lies at Γ: 0.95 mₑ along b, 1.11 along a and 4600 normal to the ab plane, with a harmonic mean of 1.53. Their band comes within 0.02 eV of that edge at the zone-boundary point k = (0, 0, 0.5), where the gap counts as direct. Their density-of-states mass, that of one band with both spins which would hold as many carriers as all their valleys do, is 3.31 mₑ. At the edge's own wavevector, the next band of its spin lies 0.35 eV lower. Among the states within 0.1 eV of the edge, that vertical distance falls to about 0.26 eV. The other spin's edge lies about 0.01 eV lower.", "The gap of these bands, 0.10 eV, is well under HSE06's, 1.70, so their edges may be other states than the real ones, or have other shapes.", "The remaining notes are on the crystal's structure and ground state.", "The crystal's relaxation moved far from the starting structure.", "The crystal's relaxation began in space group R-3m with 18 atoms in the primitive cell, and didn't keep that symmetry.", "The magnetic order is undecided, since the lowest states are too close to rank with confidence.", "Without a U, the gap in r²SCAN of a compound with moments on an open d shell can be several times too narrow."], "on_the_method": {"known_error": "We have no test on magnets or on bands as narrow as its electrons', whose masses depend strongly on the functional, and whose real carriers often hop as small polarons."}}, "run_times": {"this_property": ["r²SCAN single point with band energies, 6 runs (18 atoms, 5×5×5 k-mesh, spin-polarised): from 20 s (bands at 1 k-point) to 1.9 min (bands at 320 k-points) on 16 vCPUs (Intel Xeon), summing to 5.3 min.", "BoltzTraP2, band interpolation and Boltzmann transport (18 atoms, 5 bands, 567 irreducible k-points): 5 s on 4 vCPUs (AMD EPYC).", "Together these used 85 vCPU-minutes."]}}